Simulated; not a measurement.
{"formula": "Nb2OTe4Cl10", "space_group": "P-1", "property": "Bader charges", "method": {"name": "r²SCAN+rVV10, with Bader's analysis of the density", "program": "our DFT code", "known_error": "In our tests on over 100 crystals, our DFT code's and VASP's mean charges of an element differed by 0.01 e in the median, and by about 0.3 e at most, in perchlorates, where our DFT code's match a calculation with all the electrons."}, "notes": ["Sites are numbered by element in the order of the structure's list, and are given only where an element's atoms differ by 0.05 e or more.", "A Bader charge is not an oxidation state: in a salt it's usually smaller, and in an alloy it also counts how the atoms share the space.", "Our own script averages the atoms' charges, and gives any maximum of the density on a bond between two like atoms of a non-metal or metalloid to those atoms.", "The values leave out spin–orbit coupling."], "caution": "The crystal's structure or ground state is in some doubt; see the notes after the results.", "values": {"mean_charges_e": {"Nb": 2.55, "O": -1.05, "Te": 0.4, "Cl": -0.57}, "charges_of_unlike_sites_e": {"Cl1": -0.64, "Cl2": -0.57, "Cl3": -0.52, "Cl4": -0.53, "Cl5": -0.57}, "mean_basin_volumes_Å3": {"Nb": 10.4, "O": 13.9, "Te": 34.4, "Cl": 29.2}}, "structure": {"cell": {"a": 6.454, "b": 8.559, "c": 8.922, "alpha": 80.17, "beta": 85.29, "gamma": 73.29}, "sites": [["Nb", "2i", 0.0103, 0.1455, 0.1336], ["O", "1a", 0, 0, 0], ["Te", "2i", 0.3176, 0.5954, 0.3298], ["Te", "2i", 0.4195, 0.3012, 0.5139], ["Cl", "2i", 0.0257, 0.3324, 0.311], ["Cl", "2i", 0.1225, 0.0193, 0.6601], ["Cl", "2i", 0.1587, 0.3046, 0.9398], ["Cl", "2i", 0.3438, 0.6971, 0.9207], ["Cl", "2i", 0.3704, 0.9814, 0.2033]], "relaxed_in": "r²SCAN+rVV10", "starting_structure": "a calculated one from the Materials Project"}, "ground_state": {"method": "r²SCAN+rVV10", "program": "our DFT code", "energy_above_hull_meV_per_atom": 0, "magnetic_order": "none"}, "notes_on_the_results": {"notes": ["The remaining notes are on the crystal's structure and ground state.", "In our tests on crystals of molecules, so narrow a gap in r²SCAN+rVV10 was typically 25 to 40% narrower than HSE06's."]}, "run_times": {"this_property": ["Our DFT code, r²SCAN+rVV10 single point with Bader charges (17 atoms, 96 k-points): 23 s on 16 vCPUs (AMD EPYC)."]}}